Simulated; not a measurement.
{"subject": "A step of wet etching: the Si–Si bond of SiF–Si under the dimer of a nine-atom cage cut from Si(100) and capped with H, attacked in water by F⁻, with 3 further water molecules", "context": "The cluster is a free molecule that stands for one site of silicon, with no lattice to hold it. The etchant is met in ammonium fluoride and buffered HF. Clusters and etchants are crossed systematically, so this needn't be a workable etch, and one step's rate isn't a film's etch rate.", "cluster_smiles": "F[Si:1]12[SiH2][SiH]3[SiH2][SiH]1[SiH2][SiH]([SiH2]3)[SiH2:2]2", "etchant_smiles": "[F-:3]", "numbered_atoms": "1 is the centre, 2 leaves it, and 3 or an atom like it attacks. Protons on N, O, S and halogens are free to move, so the names are of the starting forms.", "total_charge": -1, "method": {"search": "A learned potential (OrbMol-v2), with a correction for the solvent that we fitted to DFT, searched at random for the complexes, intermediates and saddles, with protons passing directly or by way of the other molecules. It kept only paths on which the named etchant breaks the named bond, though a water may bind the centre too, and which leave the cluster's other bonds whole. So an attack by another of the molecules, on another bond or on a capping group may be faster. Most of that search ran on a quicker network that we taught to copy the potential, which then refined the lowest. All structures are closed shells, so no path by way of radicals, or of the solid's own electrons and holes, was searched.", "structures_and_vibrations": "B3LYP-D4 in PySCF, in a C-PCM continuum of water with SMD's radii (but at least 2 Å for metals), then converged the lowest candidates, followed each saddle downhill to both its ends by relaxations in short steps, and gave the vibrations, by differences of its forces. Its basis is def2-SVP on H to F, and def2-TZVP on heavier atoms without the main groups' f functions, with diffuse functions on N, chalcogens and halogens. Every structure, vibration and energy here is from DFT or beyond. ", "energies": "Final energies are single points by PySCF, in the def2-TZVPD basis with density fitting, in SMD's continuum of water at 25 °C, with SMD18's radii for Br and I and at least 2 Å for each metal. Elements past Kr have def2's scalar-relativistic core potentials, and there is no other relativity, no spin–orbit coupling and no counterpoise correction. The second continuum is C-PCM, with 1.2 times the van der Waals radii (1.32 Å for H, and at least 2.4 Å for metals) and no surface tensions. The values in a vacuum are on the same structures. There most ions with two or more negative charges don't bind their last electrons, which only the basis holds in. CCSD(T) is a composite estimate of its basis limit in a vacuum, with ωB97M-V's solvation energy added: Hartree–Fock in quadruple zeta, MP2's correlation extrapolated from triple and quadruple zeta (both by PySCF), and Psi4's DLPNO-CCSD(T) less its local MP2 in triple zeta, with its normal cut-offs, but for a tight one on pairs and looser ones on triples. The bases are jun-cc-pV(n+d)Z for H, B to F and Al to Cl, cc-pwCVnZ for the d block, and aug-cc-pwCVnZ less its highest diffuse shell for the heavier p block, with core potentials from Cu on. The d block's outer cores and the heavier p block's d shells are correlated, and other cores are frozen. On 14 small reactions of ours, the local approximation was 0.014 eV (0.6% of their mean size) from canonical CCSD(T) on average, and at most 0.04 eV (3%), and bound every complex a little too weakly.", "charges_and_bond_orders": "Charges, Wiberg's bond orders (both in intrinsic atomic orbitals) and frontier levels are ωB97M-V's in SMD. Atoms are numbered by their lines in that point's own structure, and angles are in degrees.", "free_energies": "A free energy adds to each method's energy the zero-point and thermal terms of a rigid rotor and harmonic oscillator, with Grimme's free-rotor entropy for soft modes, at 1 mol/L. Each state is the lowest arrangement that was found for it, with no symmetry number or entropy of conformers, so values are for one bond. Changes of conformer and of hydrogen bonds, the moves of protons away from an intermediate's centre or within the reactants' and products' complexes, and a metal's uptake of water are all taken to be fast.", "barriers_and_rates": "The barrier is the largest rise in free energy along the path, from the separate reactants, their complex, or any intermediate that is reached before that rise's top. B3LYP-D4, with estimated thermal terms, judges which minima off the path are so reached. But where such a minimum seemed deep enough to raise the barrier, and its way in lay within about 30 kJ/mol of that top, ωB97M-V at 25 °C settles it for all methods. Every method's barrier is along the path that is lowest by ωB97M-V, which needn't be its own lowest. Rates are Eyring's, with no tunnelling or recrossing. The continuum is that of pure water at 25 °C at every temperature, which is a rough stand-in for a hot or concentrated bath, and its own entropy is counted in the energy. Bringing molecules together costs a gas's entropy here, so a barrier from the separate reactants probably grows too fast with temperature, by roughly 15 kJ/mol in 100 K, and these rates give no reliable activation energy."}, "known_errors": "These calculations missed their check against measurements, in every method. On 31 measured rates of molecules in water, ωB97M-V's barriers are 13 kJ/mol (17%) off on average, which is over a hundredfold in rate. It orders 49 of 53 clearly different pairs of molecules' rates rightly, but its differences are about as far off as the measured ones are large. Against 19 etch rates of Si, Ge and their compounds, each taken as one site's barrier, it's 27 kJ/mol (30%) off, and orders only 16 of 21 clear pairs rightly, so it doesn't predict selectivities. Its 22 activation energies are 30 kJ/mol (51%) too low on average. No molecule tested an oxidation, fluoride's attack on Si, or any bond of Si or Ge but Si–O, and nothing tested HfO₂, ZrO₂, a low-k film or any III–V compound but AlN. For Si–Si and Si–H bonds, ωB97M-V's barriers are 4 kJ/mol (5%) off on average against five etch rates of silicon, in baths with no oxidant. In our own tests, three new searches in place of the one, with an earlier and less thorough way of following them up, moved 102 barriers by 4 kJ/mol (6%) on average, 13 of them by over 10, and by at most 26. Converging and vibrating the structures again in a triple-zeta basis on every atom moved 21 smaller cases' barriers by 1.2 kJ/mol (1.4%) on average, and by at most 4. The forces leave out the grid's response. Adding it, on a finer grid, moved 34 structures' free energies by 0.3 kJ/mol on average (0.4% of a typical barrier), and by at most 3.", "separate_reactants": {"about": "The zero of every level is the cluster alone at 1 mol/L, and the etchant together with its waters at 1 mol/L, each in the continuum.", "cluster": {"centre": "Si2", "centre's_charge": 0.6, "centre's_neighbours": [{"atoms": "Si2–Si10", "group": "SiH₂(Si), which leaves", "length_ang": 2.354, "bond_order": 0.96, "charge": 0.2}, {"atoms": "Si2–F1", "group": "F", "length_ang": 1.648, "bond_order": 0.6, "charge": -0.58, "hydrogen_bonds_accepted": 0, "angle_from_the_leaving_atom": 113}, {"atoms": "Si2–Si3", "group": "SiH₂(Si)", "length_ang": 2.354, "bond_order": 0.96, "charge": 0.2, "angle_from_the_leaving_atom": 107}, {"atoms": "Si2–Si8", "group": "SiH(Si)(Si)", "length_ang": 2.38, "bond_order": 0.94, "charge": 0.01, "angle_from_the_leaving_atom": 106}], "highest_filled_eV": -8.915, "lowest_empty_eV": -0.143}, "etchant_with_its_waters": {"molecules": "F⁻ + 3 H₂O", "highest_filled_eV": -11.043, "imaginary_modes_counted_as_real_per_cm": ["44i"]}}, "mechanism": "associative: the centre takes a new group, and the bond breaks afterwards", "lowest_path_found": [{"point": "saddle 1", "what": "Between the two ends of its descents, Si2–F11 forms.", "unstable_mode_per_cm": "90i", "that_mode_mostly_changes": ["Si2–F11"], "free_energy_at_25_C_kJ_per_mol": {"ωB97M-V": 23.3, "PBE0-D3(BJ)": 34.4, "r²SCAN-D4": 24.9, "LC-ωPBE-D3(BJ)": 34.2, "ωB97M-V in C-PCM": 28.2}, "energy_without_thermal_terms_by_ωB97M-V_kJ_per_mol": -36.3, "centre": "Si2", "centre's_charge": 0.72, "centre's_neighbours": [{"atoms": "Si2–Si10", "group": "SiH₂(Si), which leaves", "length_ang": 2.409, "bond_order": 0.87, "charge": 0.12}, {"atoms": "Si2–F1", "group": "F", "length_ang": 1.657, "bond_order": 0.58, "charge": -0.59, "hydrogen_bonds_accepted": 0, "angle_from_the_leaving_atom": 97}, {"atoms": "Si2–Si3", "group": "SiH₂(Si)", "length_ang": 2.352, "bond_order": 0.94, "charge": 0.19, "angle_from_the_leaving_atom": 98}, {"atoms": "Si2–Si6", "group": "SiH(Si)(Si)", "length_ang": 2.37, "bond_order": 0.93, "charge": 0.01, "angle_from_the_leaving_atom": 100}, {"atoms": "Si2–F11", "group": "F", "length_ang": 2.139, "bond_order": 0.2, "charge": -0.62, "hydrogen_bonds_accepted": 3, "angle_from_the_leaving_atom": 177}]}, {"point": "intermediate 1", "what": "an adduct", "molecules": "Si₉H₁₃F₂⁻ + 3 H₂O", "free_energy_at_25_C_kJ_per_mol": {"ωB97M-V": 17.6, "PBE0-D3(BJ)": 24.7, "r²SCAN-D4": 16.8, "LC-ωPBE-D3(BJ)": 31.3, "ωB97M-V in C-PCM": 16.6}, "energy_without_thermal_terms_by_ωB97M-V_kJ_per_mol": -51.0, "centre": "Si2", "centre's_charge": 0.84, "centre's_neighbours": [{"atoms": "Si2–Si10", "group": "SiH₂(Si), which leaves", "length_ang": 2.46, "bond_order": 0.81, "charge": 0.07}, {"atoms": "Si2–F1", "group": "F", "length_ang": 1.678, "bond_order": 0.55, "charge": -0.61, "hydrogen_bonds_accepted": 0, "angle_from_the_leaving_atom": 89}, {"atoms": "Si2–Si3", "group": "SiH₂(Si)", "length_ang": 2.364, "bond_order": 0.92, "charge": 0.16, "angle_from_the_leaving_atom": 94}, {"atoms": "Si2–Si6", "group": "SiH(Si)(Si)", "length_ang": 2.39, "bond_order": 0.9, "charge": -0.02, "angle_from_the_leaving_atom": 96}, {"atoms": "Si2–F11", "group": "F", "length_ang": 1.839, "bond_order": 0.35, "charge": -0.62, "hydrogen_bonds_accepted": 2, "angle_from_the_leaving_atom": 173}]}, {"point": "held point 1", "what": "No lower saddle was found for this part, in which Si2–Si10 breaks. In its place this is the structure relaxed with Si2–Si10 held apart, from which DFT falls to the bonded side when it's let go.", "force_left_on_that_bond_eV_per_ang": 0.08, "free_energy_at_25_C_kJ_per_mol": {"ωB97M-V": 51.2, "PBE0-D3(BJ)": 65.4, "r²SCAN-D4": 55.3, "LC-ωPBE-D3(BJ)": 81.0, "ωB97M-V in C-PCM": 46.2}, "energy_without_thermal_terms_by_ωB97M-V_kJ_per_mol": -9.1, "centre": "Si2", "centre's_charge": 1.14, "centre's_neighbours": [{"atoms": "Si2–Si10", "group": "SiH₂(Si), which leaves", "length_ang": 3.817, "bond_order": 0.08, "charge": -0.34}, {"atoms": "Si2–F1", "group": "F", "length_ang": 1.657, "bond_order": 0.58, "charge": -0.58, "hydrogen_bonds_accepted": 1, "angle_from_the_leaving_atom": 170}, {"atoms": "Si2–Si3", "group": "SiH₂(Si)", "length_ang": 2.361, "bond_order": 0.94, "charge": 0.17, "angle_from_the_leaving_atom": 73}, {"atoms": "Si2–Si6", "group": "SiH(Si)(Si)", "length_ang": 2.356, "bond_order": 0.93, "charge": -0.03, "angle_from_the_leaving_atom": 88}, {"atoms": "Si2–F11", "group": "F", "length_ang": 1.624, "bond_order": 0.63, "charge": -0.57, "hydrogen_bonds_accepted": 0, "angle_from_the_leaving_atom": 75}]}, {"point": "intermediate 2", "what": "an intermediate with the bond broken and a new group on the centre", "molecules": "Si₉H₁₃F₂⁻ + 3 H₂O", "free_energy_at_25_C_kJ_per_mol": {"ωB97M-V": 49.2, "PBE0-D3(BJ)": 60.7, "r²SCAN-D4": 54.5, "LC-ωPBE-D3(BJ)": 79.3, "ωB97M-V in C-PCM": 46.4}, "energy_without_thermal_terms_by_ωB97M-V_kJ_per_mol": -12.4, "centre": "Si2", "centre's_charge": 1.15, "centre's_neighbours": [{"atoms": "Si2–Si10", "group": "SiH₂(Si), which leaves", "length_ang": 3.871, "bond_order": 0.04, "charge": -0.27}, {"atoms": "Si2–F1", "group": "F", "length_ang": 1.648, "bond_order": 0.59, "charge": -0.6, "hydrogen_bonds_accepted": 0, "angle_from_the_leaving_atom": 171}, {"atoms": "Si2–Si3", "group": "SiH₂(Si)", "length_ang": 2.359, "bond_order": 0.93, "charge": 0.19, "angle_from_the_leaving_atom": 77}, {"atoms": "Si2–Si6", "group": "SiH(Si)(Si)", "length_ang": 2.359, "bond_order": 0.93, "charge": -0.04, "angle_from_the_leaving_atom": 85}, {"atoms": "Si2–F11", "group": "F", "length_ang": 1.637, "bond_order": 0.61, "charge": -0.56, "hydrogen_bonds_accepted": 1, "angle_from_the_leaving_atom": 73}]}, {"point": "held point 2", "what": "No lower saddle was found for this part, in which Si2–O13 forms. In its place this is the structure relaxed with Si2–O13 held apart, from which DFT falls to the bonded side when it's let go.", "force_left_on_that_bond_eV_per_ang": 0.05, "free_energy_at_25_C_kJ_per_mol": {"ωB97M-V": 62.6, "PBE0-D3(BJ)": 78.4, "r²SCAN-D4": 65.0, "LC-ωPBE-D3(BJ)": 95.9, "ωB97M-V in C-PCM": 57.8}, "energy_without_thermal_terms_by_ωB97M-V_kJ_per_mol": 0.2, "centre": "Si2", "centre's_charge": 1.19, "centre's_neighbours": [{"atoms": "Si2–Si10", "group": "SiH₂(Si), which leaves", "length_ang": 5.567, "bond_order": 0, "charge": -0.33}, {"atoms": "Si2–F1", "group": "F", "length_ang": 1.623, "bond_order": 0.63, "charge": -0.57, "hydrogen_bonds_accepted": 0, "angle_from_the_leaving_atom": 96}, {"atoms": "Si2–Si3", "group": "SiH₂(Si)", "length_ang": 2.353, "bond_order": 0.94, "charge": 0.17, "angle_from_the_leaving_atom": 59}, {"atoms": "Si2–Si6", "group": "SiH(Si)(Si)", "length_ang": 2.347, "bond_order": 0.93, "charge": -0.03, "angle_from_the_leaving_atom": 76}, {"atoms": "Si2–F11", "group": "F", "length_ang": 1.642, "bond_order": 0.6, "charge": -0.59, "hydrogen_bonds_accepted": 0, "angle_from_the_leaving_atom": 160}, {"atoms": "Si2–O13", "group": "OH₂", "length_ang": 3.368, "bond_order": 0, "charge": -0.83, "hydrogen_bonds_accepted": 0, "angle_from_the_leaving_atom": 35}]}, {"point": "intermediate 3", "what": "an intermediate with the bond broken and a new group on the centre", "molecules": "Si₉H₁₅OF₂⁻ + 2 H₂O", "free_energy_at_25_C_kJ_per_mol": {"ωB97M-V": 56.8, "PBE0-D3(BJ)": 70.1, "r²SCAN-D4": 56.7, "LC-ωPBE-D3(BJ)": 84.5, "ωB97M-V in C-PCM": 49.6}, "energy_without_thermal_terms_by_ωB97M-V_kJ_per_mol": -13.4, "centre": "Si2", "centre's_charge": 1.19, "centre's_neighbours": [{"atoms": "Si2–Si10", "group": "SiH₂(Si), which leaves", "length_ang": 4.807, "bond_order": 0, "charge": -0.33}, {"atoms": "Si2–F1", "group": "F", "length_ang": 1.649, "bond_order": 0.6, "charge": -0.59, "hydrogen_bonds_accepted": 0, "angle_from_the_leaving_atom": 114}, {"atoms": "Si2–Si3", "group": "SiH₂(Si)", "length_ang": 2.352, "bond_order": 0.92, "charge": 0.16, "angle_from_the_leaving_atom": 69}, {"atoms": "Si2–Si6", "group": "SiH(Si)(Si)", "length_ang": 2.353, "bond_order": 0.92, "charge": -0.02, "angle_from_the_leaving_atom": 81}, {"atoms": "Si2–F11", "group": "F", "length_ang": 1.719, "bond_order": 0.49, "charge": -0.64, "hydrogen_bonds_accepted": 0, "angle_from_the_leaving_atom": 154}, {"atoms": "Si2–O13", "group": "OH₂", "length_ang": 2.045, "bond_order": 0.33, "charge": -0.72, "hydrogen_bonds_accepted": 0, "angle_from_the_leaving_atom": 34}]}, {"point": "saddle 2", "what": "Between the two ends of its descents, H29 moves from O13 to Si10.", "unstable_mode_per_cm": "773i", "that_mode_mostly_changes": ["O13–H29", "Si10–H29"], "free_energy_at_25_C_kJ_per_mol": {"ωB97M-V": 56.8, "PBE0-D3(BJ)": 69.0, "r²SCAN-D4": 51.4, "LC-ωPBE-D3(BJ)": 79.2, "ωB97M-V in C-PCM": 50.7}, "energy_without_thermal_terms_by_ωB97M-V_kJ_per_mol": -5.3, "centre": "Si2", "centre's_charge": 1.19, "centre's_neighbours": [{"atoms": "Si2–Si10", "group": "SiH₂(Si), which leaves", "length_ang": 4.371, "bond_order": 0, "charge": -0.16}, {"atoms": "Si2–F1", "group": "F", "length_ang": 1.754, "bond_order": 0.45, "charge": -0.65, "hydrogen_bonds_accepted": 0, "angle_from_the_leaving_atom": 151}, {"atoms": "Si2–Si3", "group": "SiH₂(Si)", "length_ang": 2.357, "bond_order": 0.92, "charge": 0.17, "angle_from_the_leaving_atom": 69}, {"atoms": "Si2–Si6", "group": "SiH(Si)(Si)", "length_ang": 2.361, "bond_order": 0.9, "charge": -0.05, "angle_from_the_leaving_atom": 83}, {"atoms": "Si2–F11", "group": "F", "length_ang": 1.678, "bond_order": 0.56, "charge": -0.58, "hydrogen_bonds_accepted": 1, "angle_from_the_leaving_atom": 121}, {"atoms": "Si2–O13", "group": "OH₂", "length_ang": 1.86, "bond_order": 0.46, "charge": -0.78, "hydrogen_bonds_accepted": 0, "angle_from_the_leaving_atom": 36}], "other_changing_bonds": [{"atoms": "Si10–H29", "length_ang": 1.911, "bond_order": 0.45}, {"atoms": "O13–H29", "length_ang": 1.165, "bond_order": 0.46}]}, {"point": "the products' complex", "molecules": "Si₉H₁₅OF₂⁻ + 2 H₂O", "free_energy_at_25_C_kJ_per_mol": {"ωB97M-V": -90.3, "PBE0-D3(BJ)": -54.9, "r²SCAN-D4": -78.9, "LC-ωPBE-D3(BJ)": -66.9, "ωB97M-V in C-PCM": -94.9}, "energy_without_thermal_terms_by_ωB97M-V_kJ_per_mol": -158.0, "centre": "Si2", "centre's_charge": 1.22, "centre's_neighbours": [{"atoms": "Si2–Si10", "group": "SiH₃(Si), which leaves", "length_ang": 4.622, "bond_order": 0, "charge": 0.42}, {"atoms": "Si2–F1", "group": "F", "length_ang": 1.759, "bond_order": 0.44, "charge": -0.65, "hydrogen_bonds_accepted": 0}, {"atoms": "Si2–Si3", "group": "SiH₂(Si)", "length_ang": 2.358, "bond_order": 0.9, "charge": 0.15}, {"atoms": "Si2–Si6", "group": "SiH(Si)(Si)", "length_ang": 2.362, "bond_order": 0.88, "charge": -0.05}, {"atoms": "Si2–F11", "group": "F", "length_ang": 1.794, "bond_order": 0.41, "charge": -0.63, "hydrogen_bonds_accepted": 1}, {"atoms": "Si2–O13", "group": "OH", "length_ang": 1.696, "bond_order": 0.7, "charge": -0.87, "hydrogen_bonds_accepted": 1}]}], "barrier": {"at_25_C_kJ_per_mol": {"ωB97M-V": 62.6, "PBE0-D3(BJ)": 78.4, "r²SCAN-D4": 65.0, "LC-ωPBE-D3(BJ)": 95.9, "ωB97M-V in C-PCM": 57.8}, "range_over_the_methods_kJ_per_mol": 38.1, "that_range_as_percent_of_ωB97M-V's_barrier": 61, "by_ωB97M-V_it_runs": "from the separate reactants to held point 2", "its_parts_by_ωB97M-V_kJ_per_mol": {"energy_in_a_vacuum": -92.5, "the_continuum": 92.7, "zero_point_energy": 4.2, "thermal_enthalpy": -0.2, "minus_T_times_entropy": 58.4}, "the_same_rise_by_the_structures'_B3LYP-D4_kJ_per_mol": 92.3}, "rates": [{"celsius": 25, "barrier_by_ωB97M-V_kJ_per_mol": 62.6, "log10_of_the_rate_per_second_with_1_mol_per_L_of_etchant": {"ωB97M-V": 1.8, "PBE0-D3(BJ)": -0.9, "r²SCAN-D4": 1.4, "LC-ωPBE-D3(BJ)": -4.0, "ωB97M-V in C-PCM": 2.7}, "log10_of_the_dilute_rate_constant_from_the_separate_reactants_by_ωB97M-V_L_per_mol_s": 1.8}, {"celsius": 80, "barrier_by_ωB97M-V_kJ_per_mol": 73.4, "log10_of_the_rate_per_second_with_1_mol_per_L_of_etchant": {"ωB97M-V": 2.0, "PBE0-D3(BJ)": -0.3, "r²SCAN-D4": 1.7, "LC-ωPBE-D3(BJ)": -2.9, "ωB97M-V in C-PCM": 2.7}}], "no_reactants'_complex": "By ωB97M-V at 25 °C, the lowest that was found lies above both the separate reactants and a saddle or held point that leads on from it, so it's left out, and the path starts from the separate reactants.", "another_path": {"mechanism": "associative: the centre takes a new group, and the bond breaks afterwards", "points": ["saddle 1", "intermediate 1", "held point 1", "intermediate 2", {"point": "saddle 3", "what": "Between the two ends of its descents, Si2–O13 forms and H29 moves from O13 to Si10.", "unstable_mode_per_cm": "319i", "that_mode_mostly_changes": ["Si10–H29", "O13–H29"], "free_energy_at_25_C_kJ_per_mol": {"ωB97M-V": 65.9, "PBE0-D3(BJ)": 78.9, "r²SCAN-D4": 63.5, "LC-ωPBE-D3(BJ)": 88.3, "ωB97M-V in C-PCM": 61.4}, "energy_without_thermal_terms_by_ωB97M-V_kJ_per_mol": 5.6, "centre": "Si2", "centre's_charge": 1.18, "centre's_neighbours": [{"atoms": "Si2–Si10", "group": "SiH₂(Si), which leaves", "length_ang": 4.506, "bond_order": 0, "charge": -0.21}, {"atoms": "Si2–F1", "group": "F", "length_ang": 1.652, "bond_order": 0.6, "charge": -0.59, "hydrogen_bonds_accepted": 0, "angle_from_the_leaving_atom": 117}, {"atoms": "Si2–Si3", "group": "SiH₂(Si)", "length_ang": 2.353, "bond_order": 0.92, "charge": 0.16, "angle_from_the_leaving_atom": 68}, {"atoms": "Si2–Si6", "group": "SiH(Si)(Si)", "length_ang": 2.357, "bond_order": 0.91, "charge": -0.03, "angle_from_the_leaving_atom": 81}, {"atoms": "Si2–F11", "group": "F", "length_ang": 1.725, "bond_order": 0.48, "charge": -0.64, "hydrogen_bonds_accepted": 0, "angle_from_the_leaving_atom": 152}, {"atoms": "Si2–O13", "group": "OH₂", "length_ang": 2.007, "bond_order": 0.35, "charge": -0.72, "hydrogen_bonds_accepted": 1, "angle_from_the_leaving_atom": 35}], "other_changing_bonds": [{"atoms": "Si10–H29", "length_ang": 1.969, "bond_order": 0.39}, {"atoms": "O13–H29", "length_ang": 1.121, "bond_order": 0.51}]}, "the products' complex"], "barrier_at_25_C_kJ_per_mol": {"ωB97M-V": 65.9, "PBE0-D3(BJ)": 78.9, "r²SCAN-D4": 63.5, "LC-ωPBE-D3(BJ)": 88.3, "ωB97M-V in C-PCM": 61.4}}, "net_reaction": {"about": "That bond's reaction with the neutral reagent, between separate molecules in the continuum with no explicit water, each at 1 mol/L but for water, which is pure. Against eight measured equilibria, ωB97M-V's net reactions are 28 kJ/mol (109%) too favourable for the four in which HF replaces a borate's OH, and 6 (47%) off on average for the rest. Against the NBS tables (Wagman et al., J. Phys. Chem. Ref. Data 11, Suppl. 2, 1982), ωB97M-V in SMD hydrates a lone HF 14 kJ/mol (43%) too weakly, and a water 4 kJ/mol (16%) too strongly, which by itself makes the side with HF too high.", "smiles": "F + F[Si]12[SiH2][SiH]3[SiH2][SiH]([SiH2][SiH]1[SiH2]3)[SiH2]2 >> F[Si]1(F)[SiH2][SiH]2[SiH2][SiH]([SiH3])[SiH2][SiH]1[SiH2]2", "free_energy_at_25_C_kJ_per_mol": {"ωB97M-V": -106.0, "PBE0-D3(BJ)": -83.6, "r²SCAN-D4": -103.0, "LC-ωPBE-D3(BJ)": -91.3, "CCSD(T)": -97.1, "ωB97M-V in C-PCM": -106.4}, "energy_without_thermal_terms_by_ωB97M-V_kJ_per_mol": -135.0}, "other_saddles_or_held_points": {"about": "These are the structures' own B3LYP-D4 energies, with no thermal terms, above the separate reactants. None is on the paths above.", "list": [{"between": ["the products' complex", "an intermediate with the bond broken and a new group on the centre"], "is_a_saddle": true, "energy_kJ_per_mol": 40.1, "changing_bonds_ang": ["Si–H 2.15", "O–H 1.05", "O–H 1.25", "O–H 1.17"]}, {"between": ["intermediate 3", "an intermediate with the bond broken and a new group on the centre"], "is_a_saddle": true, "energy_kJ_per_mol": 53.0, "changing_bonds_ang": ["O–H 1.29", "O–H 1.14"]}, {"between": ["the products' complex", "intermediate 1"], "is_a_saddle": true, "energy_kJ_per_mol": 58.9, "changing_bonds_ang": ["Si–Si 3.77", "Si–O 1.89", "Si–H 2.20", "O–H 1.04"]}]}, "starts_in_the_search": 8842, "doubts": ["Some of these results are doubtful; see the notes after them."], "series": ["A bond under the dimer of a nine-atom cage cut from Si(100) and capped with H, in which what changes is the centre's groups", "Si–Si bonds of a centre with F in cages cut from silicon, in which what changes is the site", "SiF–Si under the dimer of a nine-atom cage cut from Si(100) and capped with H with each etchant"], "structures_ang": {"the separate cluster": ["F -3.486 -0.109 1.124", "Si -1.876 0.014 0.792", "Si -1.090 2.230 0.892", "Si 0.781 2.036 -0.520", "Si 2.333 0.536 0.418", "Si 1.352 -1.550 0.894", "Si 0.312 -2.392 -1.038", "Si -1.350 -0.764 -1.395", "Si -0.238 1.053 -2.395", "Si -0.539 -1.249 2.261", "H -2.074 3.180 0.304", "H -0.768 2.658 2.279", "H 1.432 3.346 -0.802", "H 3.463 0.340 -0.533", "H 2.888 1.119 1.672", "H 2.357 -2.471 1.492", "H 1.226 -2.518 -2.205", "H -0.282 -3.726 -0.752", "H -2.542 -1.249 -2.143", "H -1.198 2.011 -3.009", "H 0.725 0.611 -3.438", "H -0.264 -0.537 3.537", "H -1.161 -2.568 2.563"], "saddle 1": ["F 1.354 1.026 2.247", "Si 0.794 0.206 0.919", "Si -0.490 -1.759 1.072", "Si -1.088 -2.030 -1.191", "Si -1.578 0.149 -1.912", "Si 0.274 1.345 -1.093", "Si 1.970 0.906 -2.661", "Si 2.618 -1.251 -1.999", "Si 0.831 -2.735 -2.353", "Si 2.883 -0.821 0.298", "F -1.014 1.154 1.559", "O -0.883 3.804 1.923", "O -1.242 0.808 4.233", "O -3.670 0.788 1.507", "H 0.324 -2.926 1.517", "H -1.694 -1.690 1.939", "H -2.200 -3.001 -1.403", "H -1.687 0.229 -3.396", "H -2.866 0.632 -1.342", "H -0.010 2.794 -0.908", "H 1.482 1.002 -4.066", "H 3.125 1.839 -2.518", "H 3.836 -1.748 -2.702", "H 0.530 -2.833 -3.811", "H 1.216 -4.099 -1.891", "H 4.059 0.095 0.424", "H 3.236 -2.060 1.054", "H -0.928 2.829 1.786", "H -1.074 3.925 2.865", "H -1.126 0.931 3.264", "H -0.346 0.878 4.593", "H -2.693 0.902 1.465", "H -3.944 0.710 0.581"], "intermediate 1": ["F 0.076 1.882 2.713", "Si 0.013 0.677 1.547", "Si -1.297 -1.288 1.664", "Si -0.554 -2.476 -0.232", "Si -0.290 -0.790 -1.845", "Si 0.935 0.829 -0.653", "Si 3.132 -0.001 -0.719", "Si 3.021 -1.668 0.927", "Si 1.575 -3.368 0.206", "Si 1.973 -0.382 2.591", "F -1.441 1.618 0.929", "O -1.424 4.161 -0.207", "O -2.509 2.965 -2.540", "O -3.571 1.206 -0.692", "H -1.049 -2.089 2.897", "H -2.773 -1.086 1.563", "H -1.488 -3.562 -0.651", "H 0.422 -1.280 -3.060", "H -1.618 -0.278 -2.284", "H 0.802 2.173 -1.284", "H 4.134 1.029 -0.317", "H 3.511 -0.481 -2.078", "H 4.357 -2.245 1.266", "H 1.468 -4.419 1.260", "H 2.104 -4.035 -1.019", "H 1.709 -1.216 3.808", "H 3.013 0.609 3.027", "H -3.574 0.286 -0.997", "H -2.920 2.273 -1.966", "H -1.793 2.506 -3.005", "H -1.761 3.862 -1.079", "H -1.367 3.327 0.299", "H -2.815 1.260 -0.067"], "held point 1": ["F -2.326 1.141 -1.607", "Si -0.903 0.955 -0.779", "Si -1.280 -0.972 0.534", "Si -0.033 -2.579 -0.663", "Si -0.016 -1.731 -2.858", "Si 0.631 0.507 -2.509", "Si 2.906 0.495 -1.948", "Si 3.200 -0.588 0.109", "Si 2.216 -2.714 -0.008", "Si 2.015 0.719 1.671", "F -0.820 2.414 -0.070", "O -3.373 1.390 2.489", "O -0.773 2.023 3.074", "O -4.569 2.021 0.081", "H -0.972 -0.886 1.977", "H -2.726 -1.315 0.381", "H -0.700 -3.911 -0.584", "H 0.948 -2.460 -3.726", "H -1.363 -1.804 -3.490", "H 0.308 1.385 -3.670", "H 3.382 1.906 -1.855", "H 3.623 -0.123 -3.102", "H 4.676 -0.824 0.256", "H 2.290 -3.374 1.329", "H 2.897 -3.631 -0.970", "H 2.391 -0.072 2.918", "H 3.053 1.826 1.806", "H -3.955 1.750 -0.620", "H -3.486 0.465 2.756", "H -0.074 1.628 2.491", "H -0.635 2.980 2.997", "H -2.423 1.598 2.671", "H -4.105 1.782 0.918"], "intermediate 2": ["F 2.437 0.384 2.706", "Si 1.718 0.108 1.249", "Si 2.251 -2.130 0.728", "Si 0.187 -3.193 1.157", "Si -0.790 -1.789 2.775", "Si -0.567 0.340 1.786", "Si -2.153 0.418 0.061", "Si -1.545 -1.117 -1.602", "Si -1.315 -3.246 -0.649", "Si 0.503 -0.259 -2.408", "F 2.446 1.295 0.387", "O -0.952 4.300 0.920", "O 1.217 3.710 -0.662", "O 0.381 2.999 -3.195", "H 3.242 -2.615 1.734", "H 2.817 -2.340 -0.625", "H 0.430 -4.566 1.686", "H -2.217 -2.138 3.020", "H -0.062 -1.857 4.073", "H -0.710 1.436 2.786", "H -2.201 1.799 -0.504", "H -3.477 0.177 0.708", "H -2.679 -1.180 -2.579", "H -0.791 -4.187 -1.683", "H -2.575 -3.859 -0.125", "H 1.124 -1.579 -2.846", "H 1.055 -0.297 -0.977", "H -0.187 4.059 0.342", "H -1.664 3.708 0.635", "H 1.664 2.912 -0.333", "H 0.933 3.478 -1.580", "H 0.440 2.006 -3.112", "H 1.038 3.225 -3.874"], "held point 2": ["F 3.459 -0.316 0.691", "Si 2.092 -0.730 1.462", "Si 0.495 0.940 1.909", "Si -1.350 -0.431 2.471", "Si -0.567 -2.655 2.526", "Si 0.965 -2.659 0.741", "Si -0.273 -2.510 -1.253", "Si -2.017 -0.920 -1.390", "Si -2.918 -0.415 0.728", "Si -1.388 1.088 -2.484", "F 2.682 -1.125 2.943", "O 2.866 2.816 -0.530", "O 1.854 0.437 -1.688", "O 0.417 3.764 -1.340", "H 0.937 1.787 3.049", "H 0.198 1.789 0.734", "H -1.953 -0.008 3.767", "H -1.692 -3.605 2.312", "H 0.100 -2.998 3.812", "H 1.881 -3.835 0.747", "H 0.672 -2.350 -2.394", "H -0.850 -3.882 -1.387", "H -3.106 -1.732 -2.034", "H -3.568 0.928 0.674", "H -3.987 -1.386 1.110", "H -1.408 0.531 -3.902", "H -2.786 1.692 -2.484", "H 2.028 3.251 -0.825", "H 0.948 0.779 -1.857", "H 2.309 1.199 -1.271", "H 3.564 3.234 -1.055", "H 0.433 4.370 -2.097", "H -0.039 2.948 -1.683"], "intermediate 3": ["F 0.933 0.334 -3.442", "Si 0.146 0.803 -2.071", "Si -1.845 -0.134 -1.241", "Si -2.347 1.393 0.496", "Si -1.097 3.339 0.053", "Si 0.975 2.427 -0.584", "Si 2.005 1.716 1.400", "Si 0.735 0.172 2.649", "Si -1.554 0.712 2.598", "Si 1.006 -1.993 1.745", "F -0.728 1.988 -2.955", "O -0.052 -3.997 -0.832", "O 1.311 -0.687 -1.291", "O 1.398 -2.850 -2.833", "H -2.927 -0.075 -2.264", "H -1.754 -1.528 -0.735", "H -3.814 1.657 0.574", "H -1.697 4.183 -1.017", "H -1.007 4.172 1.286", "H 1.818 3.426 -1.308", "H 2.283 2.953 2.190", "H 3.337 1.113 1.094", "H 1.149 0.402 4.075", "H -2.335 -0.471 3.069", "H -1.879 1.824 3.543", "H 0.149 -2.743 2.751", "H 2.375 -2.305 2.326", "H -0.998 -3.811 -0.944", "H 1.088 -1.112 -0.409", "H 1.390 -1.461 -1.927", "H 0.243 -3.339 -0.151", "H 0.867 -2.741 -3.637", "H 0.827 -3.368 -2.209"], "saddle 2": ["F -1.757 -1.009 2.524", "Si -0.503 -1.289 1.330", "Si 0.881 0.085 2.655", "Si 0.062 2.236 2.104", "Si -2.064 1.922 1.145", "Si -1.691 0.042 -0.216", "Si -0.516 0.859 -2.079", "Si 1.538 1.855 -1.497", "Si 1.285 3.249 0.377", "Si 2.974 0.067 -0.946", "F -0.882 -2.920 1.446", "O -2.314 -3.922 -0.778", "O 0.898 -1.852 0.243", "O 0.050 -3.144 -1.967", "H 0.649 -0.151 4.108", "H 2.347 0.003 2.412", "H 0.033 3.138 3.294", "H -2.451 3.139 0.373", "H -3.128 1.690 2.161", "H -2.979 -0.586 -0.640", "H -0.243 -0.249 -3.047", "H -1.417 1.812 -2.795", "H 1.920 2.757 -2.633", "H 2.639 3.646 0.866", "H 0.581 4.519 0.025", "H 3.533 -0.295 -2.304", "H 4.158 0.760 -0.313", "H -1.986 -3.664 0.104", "H 1.757 -1.149 -0.113", "H 0.624 -2.358 -0.576", "H -3.042 -3.307 -0.956", "H -0.106 -2.460 -2.637", "H -0.849 -3.426 -1.671"], "the products' complex": ["F 0.870 -0.387 -1.601", "Si -0.107 1.002 -1.145", "Si 1.643 1.897 0.158", "Si 1.156 1.013 2.292", "Si -1.168 0.642 2.307", "Si -1.536 -0.319 0.194", "Si -0.780 -2.530 0.297", "Si 1.488 -2.652 0.910", "Si 2.105 -1.114 2.580", "Si 2.976 -2.432 -0.893", "F -1.096 2.439 -0.729", "O -3.760 2.767 -1.019", "O -0.404 1.358 -2.776", "O -3.105 1.581 -3.527", "H 1.621 3.386 0.259", "H 3.022 1.501 -0.245", "H 1.611 1.887 3.414", "H -1.565 -0.228 3.452", "H -1.917 1.923 2.444", "H -2.984 -0.260 -0.163", "H -1.560 -3.320 1.296", "H -0.945 -3.225 -1.013", "H 1.726 -4.013 1.481", "H 1.675 -1.646 3.907", "H 3.594 -1.029 2.612", "H 2.369 -2.817 -2.193", "H 4.116 -3.364 -0.651", "H -4.198 2.138 -0.425", "H 0.035 0.735 -3.374", "H -3.480 1.977 -2.712", "H 3.551 -1.070 -0.994", "H -2.150 1.496 -3.315", "H -2.802 2.664 -0.827"], "saddle 3": ["F 3.359 -1.372 0.085", "Si 2.119 -0.412 -0.435", "Si 0.318 -0.944 -1.853", "Si -0.479 1.221 -2.380", "Si 1.213 2.740 -1.766", "Si 1.944 1.829 0.276", "Si 0.290 2.410 1.839", "Si -1.851 1.610 1.269", "Si -2.286 1.858 -1.026", "Si -1.767 -0.675 1.831", "F 3.059 0.049 -1.806", "O 1.009 -4.049 0.574", "O 1.178 -1.264 1.120", "O -1.785 -4.116 0.430", "H 0.801 -1.606 -3.098", "H -0.759 -1.780 -1.265", "H -0.860 1.328 -3.819", "H 2.305 2.831 -2.774", "H 0.630 4.104 -1.613", "H 3.274 2.377 0.675", "H 0.332 3.898 1.962", "H 0.645 1.870 3.186", "H -2.842 2.492 1.970", "H -2.605 3.277 -1.368", "H -3.498 1.060 -1.374", "H -2.185 -0.637 3.284", "H -3.022 -1.231 1.191", "H 1.415 -4.164 -0.299", "H 0.091 -1.118 1.352", "H 1.640 -1.171 1.972", "H 1.133 -3.098 0.782", "H -2.013 -3.191 0.621", "H -0.801 -4.125 0.456"]}, "notes_on_the_results": {"doubts": ["The highest point of the climb is held point 2, and no saddle, so the barrier is only a rough one."]}, "run_times": ["search by a learned potential (OrbMol-v2) plus a model of solvation (33 atoms): 931 s on 32 vCPUs (AMD EPYC).", "convergence of saddles, with the descents to their ends, by B3LYP-D4 in C-PCM water, in PySCF, 9 runs (33 atoms): 791 to 1,856 s each on 16 vCPUs (AMD EPYC, Intel Xeon).", "relaxation of the lowest candidates by B3LYP-D4 in C-PCM water, in PySCF, 8 runs (23 to 33 atoms): 75 to 1,547 s each on 16 vCPUs (AMD EPYC).", "vibrations by B3LYP-D4 in C-PCM water, in PySCF, 22 runs (23 to 33 atoms): 450 to 1,050 s each on 32 vCPUs (AMD EPYC, Intel Xeon).", "def2-TZVPD single points in PySCF, in four functionals in SMD water, and in ωB97M-V also in C-PCM and a vacuum, 12 runs (25 to 33 atoms): 422 to 1,440 s each on 8 vCPUs (AMD EPYC, Intel Xeon).", "search by a learned potential (OrbMol-v2) plus a model of solvation, 3 runs (10 to 25 atoms): 33 to 357 s each on 16 vCPUs (AMD EPYC, Intel Xeon).", "relaxation of the lowest candidates by B3LYP-D4 in C-PCM water, in PySCF, 2 runs (2 to 10 atoms): 12 to 149 s each on 4 vCPUs (AMD EPYC, Intel Xeon).", "vibrations by B3LYP-D4 in C-PCM water, in PySCF, 2 runs (2 to 10 atoms): 7 to 75 s each on 4 vCPUs (AMD EPYC, Intel Xeon).", "search by a learned potential (OrbMol-v2) plus a model of solvation (2 atoms): 11 s on 4 vCPUs (AMD EPYC).", "def2-TZVPD single points in PySCF, in four functionals in SMD water, and in ωB97M-V also in C-PCM and a vacuum, 3 runs (2 to 23 atoms): 11 to 655 s each on 4 vCPUs (AMD EPYC, Intel Xeon)."]}